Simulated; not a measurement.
{"formula": "Ni4GeB", "space_group": "C2/c", "property": "relaxed structure and formation energy", "method": {"name": "r²SCAN", "program": "dft", "known_error": "On alloys and other crystals with few anions or none in our tests, it missed measured formation enthalpies by 0.05 eV per atom and volumes by 1.5% on average. Its competing phases and elements may have used any of our builds. Put on one zero, their energies agreed within 0.13 meV per atom in nine of ten, but about one magnetic run in fifty ended in another state."}, "notes": ["A learned potential took the relaxation's first steps, and DFT finished it. No distortion of lower symmetry was looked for, except any that an order of spins or orbitals brings, so the crystal may be unstable against one.", "The hull is built from a list of measured and predicted phases of these elements, in the same method. Most of those were relaxed by a learned potential and then loosely by DFT, which in a few left the potential's cell as it was.", "In our tests the cohesive energies of 22 transition metals missed by 0.4 eV per atom on average, and a compound carries its elements' errors in proportion.", "The states at the Fermi level are averaged over about 0.1 eV.", "A label such as Ni1 counts that element's sites, in the structure's order.", "The formation energy is relative to ferromagnetic fcc Ni, diamond Ge and α-rhombohedral B.", "Our list of phases has no other structure of this formula, so none was compared."], "caution": "Some of these results are doubtful; see the notes after them.", "values": {"formation_energy_eV_per_atom": -0.238, "energy_above_hull_meV_per_atom": 45, "cohesive_energy_eV_per_atom": 5.02, "band_gap_eV": 0.0, "states_at_fermi_level_per_eV_per_atom": 0.53, "unenhanced_sommerfeld_coefficient_mJ_per_K2_per_mol_of_atoms": 1.24, "density_g_per_cm3": 8.57, "volume_Å3_per_atom": 10.28, "magnetic_order": "none", "dimensions_of_bonding": 3, "is_polar": false, "nearest_neighbours_Å": {"Ni–B": 2.06, "Ni–Ge": 2.33}, "neighbours": {"Ni1": "2 B at 2.06 and 2.07 Å (61° apart), 2 Ge at 2.33 and 2.40 Å and 8 Ni at 2.44 to 2.70 Å", "Ni2": "2 B at 2.14 and 2.17 Å (58° apart), 3 Ge (1 at 2.40, 1 at 2.49 and 1 at 2.56 Å) and 8 Ni at 2.49 to 2.70 Å", "Ge": "10 Ni at 2.33 to 2.56 Å", "B": "8 Ni at 2.06 to 2.17 Å and 2 B at 2.09 Å"}, "shortest_distances_of_other_pairs_Å": {"Ge–Ge": 3.25}, "lowest_mixture_of_other_formulas": [{"formula": "Ni6Ge2B", "space_group": "P-62m", "share_of_atoms": 0.75, "formation_energy_eV_per_atom": -0.281, "structure_is_from": "the Materials Project"}, {"formula": "Ni2B", "space_group": "I4/mcm", "share_of_atoms": 0.25, "formation_energy_eV_per_atom": -0.288, "structure_is_from": "the Materials Project"}], "energy_above_that_mixture_meV_per_atom": 45}, "structure": {"cell": {"a": 6.456, "b": 9.687, "c": 4.182, "beta": 109.4}, "sites": [["Ni", "8f", 0.1116, 0.1701, 0.0647], ["Ni", "8f", 0.2171, 0.4219, 0.3511], ["Ge", "4e", 0, 0.6285, 0.25], ["B", "4e", 0, 0.9973, 0.25]], "relaxed_in": "r²SCAN", "before_relaxation": {"source": "a calculated one from the Alexandria database", "space_group": "C2/c", "cell": {"a": 6.53, "b": 9.774, "c": 4.231, "beta": 109.38}, "sites": [["Ni", "8f", 0.1112, 0.1696, 0.0646], ["Ni", "8f", 0.2178, 0.4212, 0.3516], ["Ge", "4e", 0, 0.6283, 0.25], ["B", "4e", 0, 0.9973, 0.25]]}}, "notes_on_the_results": {"notes": ["In a separate calculation of its elastic constants at 0 K, a strain lowered the structure's energy, so it came out mechanically unstable. These values are for it undistorted.", "The relaxed crystal is itself among the listed phases, one from Alexandria.", "No lower state came from starting with parallel spins."]}, "run_times": {"relaxation_and_ground_state": ["The learned potential PET-OMat, first guess at the structure, which DFT may not use (12 atoms): 8 s on 4 vCPUs (AMD EPYC).", "r²SCAN single point, 5 runs (12 atoms): from 12 s (288 k-points, light settings) to 1.9 min (288 k-points, spin-polarised, light settings) on 4 vCPUs, summing to 4.0 min.", "r²SCAN relaxation (12 atoms, 324 k-points, 6 steps): 29 s on 4 vCPUs (Intel Xeon 6975P-C).", "r²SCAN single point with band energies (12 atoms, 384 k-points, bands at 564 k-points): 31 s on 4 vCPUs (AMD EPYC 9R45).", "Together these used 20 vCPU-minutes."]}}